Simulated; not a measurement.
{"material": "amorphous Ge₂₇As₁₈Se₅₅", "family": "infrared chalcogenide glasses", "design": {"base": "Se", "second": "Ge", "second_percent": 27, "third": "As", "third_percent": 18, "fourth": null, "fourth_percent": 0}, "nominal_atomic_percent": {"As": 18.0, "Ge": 27.0, "Se": 55.0}, "method": "One cell of this glass, which learned potentials quenched from the melt and DFT then relaxed. One cell's values scatter about the glass's. The melts were cooled under a load, which was chosen to bring six trial glasses near their measured densities. So fast a quench leaves more disorder than a real glass has, and the composition may really crystallise or unmix. VASP then calculated the cells in r²SCAN+rVV10 at one k-point, without spin. A cell counts as relaxed if no force is over 0.15 eV/Å. A learned potential proposes how the ions follow a strain or a field, and directions in which it slides are pinned. That can leave one cell's modulus a fifth too high. The moduli are Voigt's averages, an upper bound. Neighbours are counted within 0.4 Å of the sum of their covalent radii but not across four-membered rings, and their means are over the atoms. The mean bond length averages each kind of bond's median. The formation energy is from the elements' crystals and molecules, whose runs had their own cutoff and k-meshes, with no correction. The electrons' responses are plain r²SCAN's. The spectrum is of independent electrons on a finer mesh, with the empty bands raised by HSE06's shift. Tauc's line is fitted where α is 100,000 to 400,000 per cm. The index is at 1550 nm, from that spectrum alone. The index leaves out the defects' absorption, below the Tauc gap or under 0.25 eV in r²SCAN. A nearly gapless cell's index can be a fifth from the others'.", "check_against_measurements": {"summary": "Against measurements on chalcogenide films and glasses, this method's mean error, and its root-mean-square error in a change, were: density 3% low and 4% (32 cases, and 1 with no value); Young's modulus 14% low and 20% (32 cases); index 7% high and 11% (18 cases); dielectric constant κ 4% high and 24% (8 cases, and 2 with no value); Tauc gap 22% low and 29% (27 cases). Over amorphous materials of all sorts, they were 1% high and 2% for 50 bond lengths, and 1% high and 13% for 53 coordination numbers. Between like materials the Tauc gap did no better than predicting no change. There were too few cases to judge dielectric constant κ. No formation energy or thermal conductivity was compared.", "properties": {"density": {"bar": "met", "least_change_taken_as_resolved": "10%"}, "Young's modulus": {"bar": "missed, with an error in a change of 20%, against a bar of 13% and 44% for predicting no change", "least_change_taken_as_resolved": "22%"}, "refractive index": {"bar": "missed, with an error in a change of 11%, against a bar of 3.5% and 22% for predicting no change", "least_change_taken_as_resolved": "13%"}, "mean bond length": {"bar": "missed, with an error in a change of 2.7% among films, against a bar of 2% and 22% for predicting no change", "least_change_taken_as_resolved": "4%"}, "mean coordination number": {"bar": "missed, with an error in a change of 13% (15% among films), against a bar of 10% and 69% for predicting no change", "least_change_taken_as_resolved": "17%"}}, "failed": {"Tauc gap, between like materials": "an error in a change of 29%, against a bar of 9% and 24% for predicting no change"}}, "atoms_in_the_cell": {"As": 18, "Ge": 27, "Se": 55}, "density_g_per_cm3": 4.214, "youngs_modulus_gpa": 14.968, "mean_coordination": 2.7, "mean_bond_length_angstrom": 2.407, "formation_energy_ev_per_atom": -0.137, "static_dielectric_constant": 9.229, "refractive_index": 2.65, "tauc_gap_ev": 1.609, "bulk_modulus_gpa": 13.093, "shear_modulus_gpa": 5.715, "electronic_dielectric_constant": 6.626, "hse06_gap_between_levels_at_gamma_ev": 1.633, "failures": [], "structure_from_the_learned_potential": {"cubic_cell_side_angstrom": 14.292, "positions_angstrom": {"As": [[12.523, 4.92, 12.834], [6.208, 13.579, 2.729], [6.228, 1.889, 12.996], [9.58, 2.35, 5.59], [5.121, 8.741, 3.757], [6.854, 11.564, 13.6], [8.243, 0.076, 9.973], [3.91, 5.587, 2.383], [5.449, 1.132, 5.289], [4.11, 10.023, 5.736], [7.214, 14.066, 7.729], [1.733, 9.399, 5.487], [8.197, 0.506, 13.535], [2.259, 12.026, 14.026], [13.106, 11.571, 1.553], [14.019, 2.883, 12.348], [6.281, 1.583, 10.528], [1.1, 9.604, 7.879]], "Ge": [[8.065, 10.257, 9.64], [12.366, 3.31, 7.094], [12.966, 12.067, 13.45], [11.496, 7.758, 3.347], [8.057, 0.478, 1.701], [4.525, 0.104, 1.166], [1.052, 4.486, 0.789], [13.694, 12.501, 8.45], [9.008, 4.356, 11.162], [2.986, 6.958, 9.228], [1.803, 3.15, 8.319], [3.152, 8.866, 10.897], [10.648, 5.862, 5.473], [11.545, 0.244, 1.065], [9.651, 2.478, 13.519], [5.83, 2.748, 3.445], [6.478, 11.386, 1.75], [1.998, 13.027, 6.369], [1.171, 4.793, 11.783], [0.115, 8.713, 13.095], [11.014, 14.052, 7.687], [8.892, 9.264, 1.039], [9.629, 8.023, 11.639], [6.245, 9.212, 13.111], [12.806, 10.7, 4.961], [5.192, 9.202, 7.793], [3.252, 1.913, 6.036]], "Se": [[11.598, 5.4, 3.379], [2.426, 4.163, 6.308], [10.549, 2.521, 11.311], [5.397, 4.963, 4.165], [9.125, 10.887, 13.612], [7.437, 9.739, 7.388], [10.287, 9.722, 9.879], [0.707, 2.254, 0.094], [13.715, 6.262, 11.15], [13.857, 2.525, 8.787], [8.523, 4.567, 13.498], [1.006, 7.164, 7.957], [7.119, 3.726, 9.85], [9.995, 8.128, 5.176], [13.365, 5.755, 0.618], [0.631, 13.207, 12.727], [11.553, 13.087, 9.703], [13.559, 13.876, 2.123], [1.74, 0.638, 4.796], [3.074, 7.511, 3.53], [3.149, 1.218, 8.357], [0.957, 11.486, 4.598], [4.322, 10.484, 9.597], [13.623, 8.556, 3.899], [13.077, 10.086, 7.47], [9.864, 6.167, 9.984], [1.769, 4.609, 3.011], [11.99, 2.515, 4.902], [1.113, 9.92, 11.176], [12.22, 5.641, 7.252], [6.849, 2.104, 6.951], [2.474, 13.408, 1.709], [3.999, 8.463, 13.084], [11.363, 13.784, 13.106], [12.91, 13.734, 6.398], [9.946, 13.629, 2.55], [12.415, 10.052, 12.396], [8.731, 4.59, 5.939], [4.972, 6.851, 7.933], [9.099, 13.241, 6.509], [4.413, 12.313, 5.653], [11.077, 8.458, 1.113], [10.358, 2.175, 8.01], [8.193, 10.349, 3.022], [8.103, 2.671, 2.715], [4.677, 0.031, 13.089], [4.41, 10.287, 2.117], [7.206, 7.702, 0.392], [7.002, 12.29, 10.398], [4.346, 2.427, 1.63], [2.91, 4.623, 10.041], [0.883, 10.429, 0.951], [2.604, 5.443, 13.547], [7.105, 8.431, 10.981], [11.298, 2.604, 0.946]]}}, "structure_relaxed_by_dft": {"cubic_cell_side_angstrom": 14.447, "positions_angstrom": {"As": [[12.826, 5.056, 12.965], [6.356, 13.765, 2.776], [6.389, 1.913, 13.121], [9.455, 2.283, 5.599], [5.207, 8.98, 3.958], [7.03, 11.662, 13.792], [8.346, 0.094, 9.945], [3.982, 5.689, 2.607], [5.356, 1.205, 5.249], [4.018, 10.259, 5.837], [7.083, 14.212, 7.78], [1.616, 9.563, 5.558], [8.367, 0.555, 13.699], [2.298, 12.27, 14.124], [13.286, 11.699, 1.519], [0.067, 3.21, 12.43], [6.375, 1.523, 10.653], [1.035, 9.8, 7.975]], "Ge": [[8.175, 10.435, 9.755], [12.486, 2.94, 7.003], [13.128, 12.218, 13.576], [11.662, 7.61, 3.4], [8.181, 0.553, 1.715], [4.644, 0.167, 1.229], [1.108, 4.693, 0.951], [13.555, 12.522, 8.269], [9.181, 4.313, 11.173], [3.134, 7.264, 9.481], [1.852, 2.765, 8.921], [3.237, 9.227, 10.98], [10.796, 5.679, 5.553], [11.696, 0.247, 1.014], [9.863, 2.502, 13.584], [5.907, 2.825, 3.493], [6.615, 11.536, 1.796], [1.925, 13.375, 6.636], [1.504, 5.194, 12.049], [0.154, 8.876, 13.246], [10.872, 14.06, 7.482], [9.009, 9.32, 1.066], [9.625, 8.003, 11.684], [6.336, 9.365, 13.259], [12.932, 10.528, 4.867], [5.201, 9.568, 7.91], [3.169, 1.914, 6.164]], "Se": [[11.652, 5.24, 3.39], [2.53, 4.043, 6.876], [10.774, 2.53, 11.381], [5.471, 4.999, 4.34], [9.302, 10.972, 13.825], [7.458, 10.097, 7.487], [10.349, 9.673, 9.916], [0.881, 2.492, 0.062], [14.043, 6.489, 11.37], [13.933, 1.891, 8.458], [8.727, 4.587, 13.517], [1.141, 7.37, 8.191], [7.253, 3.634, 9.931], [10.239, 7.999, 5.29], [13.475, 5.818, 0.688], [0.605, 13.47, 12.936], [11.341, 12.968, 9.462], [13.677, 14.006, 2.136], [1.611, 0.683, 4.902], [3.222, 7.637, 3.81], [3.293, 0.688, 8.219], [0.779, 11.582, 4.648], [4.28, 10.901, 9.645], [13.83, 8.366, 3.861], [13.148, 10.01, 7.449], [9.839, 6.207, 9.979], [1.814, 4.729, 3.204], [11.802, 2.327, 4.789], [1.12, 10.127, 11.333], [12.433, 5.284, 7.258], [6.727, 2.08, 7.013], [2.61, 13.561, 1.717], [4.024, 8.885, 13.219], [11.458, 13.874, 13.226], [12.703, 13.59, 6.139], [10.089, 13.854, 2.534], [12.561, 10.201, 12.541], [8.77, 4.583, 6.033], [5.065, 7.223, 8.094], [8.867, 13.429, 6.344], [4.267, 12.539, 5.656], [11.196, 8.504, 1.219], [10.357, 2.007, 7.938], [8.328, 10.448, 3.042], [8.193, 2.752, 2.733], [4.862, 0.021, 13.31], [4.531, 10.442, 2.212], [7.281, 7.809, 0.353], [7.285, 12.475, 10.703], [4.444, 2.51, 1.639], [3.348, 5.162, 10.528], [0.966, 10.673, 0.963], [2.628, 5.884, 14.021], [7.096, 8.652, 11.061], [11.508, 2.613, 0.849]]}}, "run_times": ["melt and quench on a learned NEP in LAMMPS, and an anneal on PET-MAD-S 1.6, 6 runs (100 atoms): 1,079 to 1,319 s each on 4 vCPUs (AMD EPYC).", "r²SCAN+rVV10 relaxation in VASP, 6 runs (100 atoms): 514 to 2,154 s each on 16 vCPUs (AMD EPYC, Intel Xeon).", "r²SCAN response to a field in VASP, with no result: 119 s on 16 vCPUs (AMD EPYC).", "r²SCAN+rVV10 elastic constants in VASP, 6 runs (100 atoms): 656 to 2,423 s each on 16 vCPUs (AMD EPYC, Intel Xeon).", "HSE06 levels in VASP, 4 runs (100 atoms): 144 to 305 s each on 16 vCPUs (AMD EPYC).", "r²SCAN optical spectrum in VASP, 4 runs (100 atoms): 413 to 837 s each on 16 vCPUs (AMD EPYC, Intel Xeon).", "r²SCAN response to a field in VASP, 3 runs (100 atoms): 1,505 to 3,129 s each on 16 vCPUs (AMD EPYC, Intel Xeon).", "r²SCAN+rVV10 force constants in VASP, 3 runs (100 atoms): 502 to 707 s each on 16 vCPUs (AMD EPYC, Intel Xeon)."]}